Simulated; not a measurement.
{"formula": "Sc4Ni2Cu3", "space_group": "P-3m1", "property": "Bader charges", "method": {"name": "r²SCAN, with Bader's analysis of the density", "program": "our DFT code", "known_error": "In our tests on over 100 crystals, our DFT code's and VASP's mean charges of an element differed by 0.01 e in the median, and by about 0.3 e at most, in perchlorates, where our DFT code's match a calculation with all the electrons."}, "notes": ["Sites are numbered by element in the order of the structure's list, and are given only where an element's atoms differ by 0.05 e or more.", "A Bader charge is not an oxidation state: in a salt it's usually smaller, and in an alloy it also counts how the atoms share the space.", "Our own script averages the atoms' charges, and gives any maximum of the density on a bond between two like atoms of a non-metal or metalloid to those atoms.", "Electrons between the atoms, as in an electride, count as an atom's unless the density has a maximum there."], "structure": {"cell": {"a": 4.364, "c": 8.62}, "sites": [["Sc", "2c", 0, 0, 0.3313], ["Sc", "2d", "1/3", "2/3", 0.1154], ["Ni", "2d", "1/3", "2/3", 0.8079], ["Cu", "1a", 0, 0, 0], ["Cu", "2d", "1/3", "2/3", 0.5079]], "relaxed_in": "r²SCAN", "starting_structure": "a calculated one from the Alexandria database"}, "values": {"mean_charges_e": {"Sc": 1.45, "Ni": -1.5, "Cu": -0.94}, "charges_of_unlike_sites_e": {"Cu1": -1.18, "Cu2": -0.82}, "mean_basin_volumes_Å3": {"Sc": 11.3, "Ni": 20.7, "Cu": 18.5}}, "ground_state": {"method": "r²SCAN", "program": "our DFT code", "energy_above_hull_meV_per_atom": 66, "magnetic_order": "none"}, "run_times": {"this_property": ["Our DFT code, r²SCAN single point with Bader charges (9 atoms, 726 k-points): 29 s on 4 vCPUs (AMD EPYC)."]}}